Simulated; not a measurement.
{"material": "amorphous Ti₃₆Ge₃₁Hf₂₆La₇ oxide", "nominal_atomic_percent": {"Ge": 10.46, "Hf": 8.77, "La": 2.36, "O": 66.27, "Ti": 12.14}, "how_its_cells_were_made": "The learned potential PET-MAD-S 1.6 cooled 6 melts of about 100 atoms (starting temperature 3700 to 4200 K) at 81 to 93 K/ps, with its pressure corrected to DFT's, to 45% of their starting temperature, and then to 300 K in a few ps. VASP, in r²SCAN+rVV10 without spin, then relaxed each glass's atoms and volume at 0 K. Springs kept the hot anions from pairing. So fast a quench leaves more disorder than a real glass has, and the composition may really crystallise or unmix.", "cell": "Number 6 of 6. One cell's values scatter about the glass's.", "atoms_in_the_cell": {"Ge": 11, "Hf": 9, "La": 2, "O": 69, "Ti": 13}, "structure": {"method": "A learned potential's quench, last relaxed in r²SCAN+rVV10 by our DFT code.", "cubic_cell_side_angstrom": 10.873, "positions_angstrom": {"Ge": [[6.22, 6.25, 9.31], [1.51, 0.47, 7.7], [1.06, 8.05, 9.89], [3.29, 9.81, 2.0], [0.68, 5.05, 9.37], [6.21, 5.29, 3.81], [10.16, 1.26, 3.35], [7.1, 10.04, 0.81], [9.29, 8.94, 4.09], [8.74, 5.67, 7.74], [4.35, 2.78, 3.05]], "Hf": [[1.34, 7.54, 3.84], [0.21, 2.96, 5.66], [9.97, 2.15, 8.91], [5.53, 6.94, 1.32], [6.14, 0.7, 8.65], [8.73, 0.0, 6.95], [2.8, 3.08, 8.09], [4.91, 1.46, 5.73], [7.88, 3.04, 5.67]], "La": [[1.82, 1.85, 0.55], [9.64, 5.03, 3.01]], "O": [[8.64, 6.97, 6.59], [0.34, 0.92, 4.77], [6.3, 5.22, 0.13], [6.18, 6.02, 5.39], [9.52, 4.21, 5.44], [2.31, 0.31, 2.79], [4.69, 10.12, 3.1], [9.65, 10.21, 2.95], [0.66, 2.81, 7.74], [0.88, 7.1, 5.94], [3.79, 10.61, 5.62], [7.62, 8.66, 4.54], [6.84, 0.91, 6.42], [3.85, 5.83, 1.36], [0.17, 8.21, 8.38], [5.86, 3.34, 5.94], [7.05, 6.06, 2.49], [6.76, 8.73, 1.91], [10.76, 2.99, 3.51], [4.73, 9.89, 8.31], [0.9, 6.41, 10.44], [5.03, 7.33, 3.32], [9.5, 5.51, 0.74], [5.43, 8.74, 5.65], [3.81, 4.48, 6.68], [5.97, 10.39, 10.38], [5.38, 2.84, 1.53], [1.15, 5.79, 2.67], [2.26, 1.22, 9.06], [7.48, 9.36, 7.44], [8.75, 3.48, 9.58], [10.59, 0.79, 10.23], [6.07, 6.84, 7.62], [2.08, 9.71, 7.37], [6.1, 2.29, 9.85], [10.14, 7.51, 3.62], [9.33, 2.0, 6.7], [7.38, 3.94, 3.88], [10.67, 0.07, 7.7], [1.47, 4.42, 5.59], [2.88, 6.29, 4.43], [7.36, 0.67, 1.64], [10.7, 1.11, 1.7], [8.49, 1.63, 3.97], [1.51, 9.39, 4.9], [3.48, 3.25, 10.04], [3.35, 7.41, 6.89], [0.52, 3.5, 10.19], [2.12, 1.5, 6.38], [4.31, 8.59, 1.04], [4.57, 1.81, 7.69], [4.64, 4.48, 3.63], [8.17, 3.36, 1.49], [8.19, 0.79, 8.72], [2.1, 5.02, 8.31], [5.78, 1.83, 3.78], [0.52, 9.17, 0.25], [8.0, 6.1, 9.33], [9.82, 9.44, 5.75], [7.59, 4.43, 7.22], [5.32, 4.79, 8.81], [2.18, 8.53, 2.42], [10.37, 5.27, 8.09], [8.64, 9.67, 0.1], [3.28, 10.65, 0.39], [2.81, 3.37, 2.22], [3.42, 2.05, 4.41], [2.75, 8.41, 9.62], [5.61, 7.62, 10.2]], "Ti": [[2.46, 5.8, 6.23], [0.55, 8.71, 6.66], [5.78, 8.84, 3.74], [2.87, 5.21, 2.71], [5.6, 4.92, 6.86], [2.18, 0.29, 4.62], [7.06, 7.94, 6.43], [3.95, 9.09, 6.82], [4.21, 9.29, 10.19], [7.21, 2.21, 2.54], [10.18, 10.43, 0.65], [5.17, 3.57, 10.58], [8.24, 4.58, 0.06]]}}, "density": {"method": "The volume that VASP's r²SCAN+rVV10 gave after the learned potential's quench.", "known_error": "It was 4% from the measured density (root mean square) in 45 oxide glasses and dense films.", "g_per_cm3": 5.7}, "thermal_conductivity": {"method": "Calculated by the harmonic theory of Allen and Feldman, in r²SCAN+rVV10 without spin, by our plane-wave PAW DFT code. That relaxed the cell's atoms again at its volume, to 0.003 eV/Å, and found its force constants by perturbation theory, at 500 eV and Γ. They were interpolated to 4×4×4 wavevectors, with the long-ranged forces of the Born charges. A mode's diffusivity sums its couplings to the others by the heat flux, and we gave that sum's delta function a Gaussian's standard deviation of 1.1 meV, which is four spacings of the lower half of the modes. The modes have Bose–Einstein statistics, and the structure is frozen at every temperature. Anharmonicity, the long free paths of sound waves, any electrons' heat and a film's interfaces are left out.", "known_error": "It usually reads low, and it failed its check on films. For about 55 bulk oxide glasses at room temperature, it gave a median 0.8 of the measured value, and 0.65 to 1.1 for eight in ten. About a quarter of those were measured as diffusivities, which we multiplied by our own heat capacities. For 19 oxide and nitride films the median was 0.8 too, but that range was 0.5 to 1.6, and it predicted the changes between one laboratory's films no better than assuming none. In–Zn and In–Ga–Zn oxides read 0.45 to 0.75, and no oxide of Hf or Zr could be checked. Other temperatures are nearly unchecked, and the cold values can be much lower still, as Si₃N₄'s was at 100 K.", "at_300_k_w_per_m_k": 0.813, "along_x_y_and_z_at_300_k_w_per_m_k": [0.853, 0.763, 0.823], "by_temperature_w_per_m_k": {"100 K": 0.389, "150 K": 0.549, "200 K": 0.666, "250 K": 0.751, "300 K": 0.813, "400 K": 0.892, "500 K": 0.937, "600 K": 0.965}}, "dielectric_response": {"method": "Perturbation theory in r²SCAN+rVV10 by our DFT code, on a shifted 2×2×2 mesh, with the ions' part from the harmonic modes at Γ. One soft mode can dominate that part in a cell.", "known_error": "These weren't themselves checked against measurements. In 356 oxide cells both constants were a median 2% above those of a method in VASP, whose static constant erred by about 25% against measured oxides. That one was 1.6 to 1.8 times too high for five of nine films with much La or Zr, and only 0.4 to 0.6 of the four highest measured constants, those of Nb₂O₅, SrTa₂O₆, LaLuO₃ and a bismuth borate.", "electronic_dielectric_constant": 4.29, "static_dielectric_constant": 18.3, "mean_born_charges_e": {"Ge": 3.82, "Hf": 5.12, "La": 4.51, "O": -2.31, "Ti": 4.79}}, "run_times": ["r²SCAN+rVV10 relaxation, perturbation theory with a field and Allen–Feldman sums in our DFT code (104 atoms): 784 s on 16 vCPUs (AMD EPYC)."]}